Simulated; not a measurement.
{"formula": "BaTi5O11", "space_group": "P2_1/c", "property": "relaxed structure and ground state", "method": {"name": "r²SCANh", "program": "dft", "in_general": "The crystal is relaxed with density functional theory in a plane-wave PAW code, using r²SCANh, a hybrid of r²SCAN with a tenth of exact exchange, with spin. DFT starts from a learned potential's guess (PET-MAD or PET-OMat) where that lies near the starting structure, and from the starting structure too where the guess goes far. A few collinear magnetic orders are tried wherever a moment survives, and the relaxation keeps the starting symmetry unless such an order lowers it. All this is at 0 K, for perfectly ordered crystals, without zero-point energy, spin–orbit coupling, a Hubbard U or long-range dispersion forces. Here r²SCAN relaxes each crystal first and searches its magnetic orders. r²SCANh then relaxes it again on a coarser k-mesh, and its energy is corrected to the usual mesh by the change that r²SCAN shows between the two. That leaves an error of about 2 meV per atom in an insulator, and up to 20 in a metal. Where both functionals give a crystal no moments and a gap of over 0.15 eV, and r²SCAN shows that the coarser mesh displaces its structure, that is corrected in the same way."}, "values": {"volume_Å3_per_atom": 11.77, "density_g_per_cm3": 4.59, "band_gap_eV": 4.04, "least_direct_gap_eV": 4.04, "magnetic_order": "none"}, "structure": {"cell": {"a": 7.524, "b": 14.052, "c": 9.917, "beta": 130.27}, "sites": [["Ba", "4e", 0.0345, 0.0821, 0.2349], ["Ti", "4e", 0.0246, 0.6612, 0.6561], ["Ti", "4e", 0.2392, 0.1757, 0.6895], ["Ti", "4e", 0.2955, 0.6612, 0.0514], ["Ti", "4e", 0.4761, 0.5095, 0.7312], ["Ti", "4e", 0.49, 0.1742, 0.0699], ["O", "4e", 0.02, 0.604, 0.8401], ["O", "4e", 0.013, 0.7475, 0.0066], ["O", "4e", 0.2113, 0.5718, 0.6712], ["O", "4e", 0.2342, 0.2393, 0.8708], ["O", "4e", 0.2473, 0.0871, 0.0252], ["O", "4e", 0.2673, 0.741, 0.875], ["O", "4e", 0.2812, 0.0834, 0.5841], ["O", "4e", 0.3, 0.5909, 0.2286], ["O", "4e", 0.4792, 0.241, 0.2425], ["O", "4e", 0.4981, 0.0982, 0.9114], ["O", "4e", 0.5059, 0.5744, 0.1067]], "relaxed_in": "r²SCANh", "starting_structure": "a measured one from the Crystallography Open Database", "before_relaxation": {"space_group": "P2_1/c", "cell": {"a": 7.52, "b": 14.02, "c": 9.933, "beta": 130.18}, "sites": [["Ba", "4e", 0.0321, 0.0826, 0.2329], ["Ti", "4e", 0.0246, 0.6621, 0.6569], ["Ti", "4e", 0.238, 0.1732, 0.6899], ["Ti", "4e", 0.2952, 0.6615, 0.0509], ["Ti", "4e", 0.4775, 0.5087, 0.7308], ["Ti", "4e", 0.4879, 0.1755, 0.0722], ["O", "4e", 0.008, 0.6048, 0.8369], ["O", "4e", 0.0165, 0.7495, 0.0032], ["O", "4e", 0.2071, 0.5734, 0.6672], ["O", "4e", 0.2311, 0.2406, 0.872], ["O", "4e", 0.2501, 0.0863, 0.0269], ["O", "4e", 0.2636, 0.7419, 0.8723], ["O", "4e", 0.2767, 0.0854, 0.5824], ["O", "4e", 0.2968, 0.5913, 0.2313], ["O", "4e", 0.4791, 0.2406, 0.2462], ["O", "4e", 0.4925, 0.0975, 0.9101], ["O", "4e", 0.4975, 0.5753, 0.1025]]}}, "measured": ["Measured at an unlisted temperature: a = 7.520 Å, b = 14.020 Å, c = 9.933 Å and β = 130.18° (Tillmanns, Acta Crystallographica B 25, 1444, 1969; COD 2107200). The relaxed volume is the same. In the measured cell, the relaxed fractional coordinates put every atom within 0.08 Å of its measured place."], "notes_on_the_results": {"notes": ["Relaxed BaTi₅O₁₁: space group P2_1/c, 68 atoms in the primitive cell, 11.77 Å³ per atom, 4.59 g/cm³", "Neighbours: Ba has 11 O at 2.67 to 3.24 Å [1 more O at 3.35 Å]. Ti1, Ti2, Ti3 and Ti4 have 6 O at 1.78 to 2.23 Å [TiO₆ octahedron, uneven bonds, angles 76 to 103°]. Ti5 has 6 O at 1.88 to 2.00 Å [TiO₆ octahedron, angles 82 to 98°]. O1, O4, O6 and O8 have 3 Ti at 1.88 to 2.10 Å and 1 Ba at 2.77 to 3.05 Å. O2 has 3 Ti (1 at 1.91, 1 at 1.92 and 1 at 2.23 Å, the nearest two 131° apart) and 1 Ba at 3.24 Å. O3 has 2 Ti at 1.82 and 1.89 Å (162° apart) and 2 Ba at 2.82 and 3.17 Å. O5 and O10 have 3 Ti at 1.93 to 2.11 Å and 1 Ba at 3.12 to 3.15 Å. O7 and O11 have 2 Ti at 1.78 to 1.93 Å (104 to 105° apart) and 1 Ba at 2.67 to 2.72 Å. O9 has 3 Ti (1 at 1.92, 1 at 1.96 and 1 at 2.00 Å). The shortest Ti–Ti distance is 2.91 Å and Ba–Ti 3.50 Å.", "Formation energy: −3.406 eV per atom, from bcc Ba (space group Im-3m), hcp Ti (space group P6_3/mmc) and O₂ molecules.", "Magnetism: no moments.", "r²SCAN had relaxed the crystal to 11.86 Å³ per atom.", "Band gap (r²SCANh): 4.04 eV, direct, at the zone-boundary point k = (0.5, 0, 0). On this structure r²SCAN's gap is 3.18 eV, and direct. Here k is in the reciprocal axes of the conventional cell."]}, "run_times": {"this_calculation": ["The learned potential PET-MAD, first guess at the structure, which DFT may not use (68 atoms): 26 s on 4 vCPUs (AMD EPYC).", "r²SCAN single point, 3 runs (68 atoms): from 27 s (12 k-points, spin-polarised) to 34 s (48 k-points) on 16 vCPUs (AMD EPYC), summing to 88 s.", "r²SCAN single point (68 atoms, 4 k-points): 17 s on 4 vCPUs (AMD EPYC).", "r²SCAN relaxation (68 atoms, 12 k-points, 7 steps): 28 s on 16 vCPUs (AMD EPYC).", "r²SCANh relaxation (68 atoms, 4 k-points, 6 steps): 1.8 min on 16 vCPUs (AMD EPYC).", "r²SCAN single point with band energies, 2 runs (68 atoms, 12 k-points): 23 s (bands at 5 k-points) and 2.2 min (bands at 46 k-points) on 16 vCPUs.", "r²SCANh single point (68 atoms, 8 k-points): 55 s on 32 vCPUs (AMD EPYC).", "Together these used 2.2 vCPU-hours."]}}